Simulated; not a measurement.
{"formula": "Bi2RuO6", "space_group": "C2/m", "property": "electronic permittivity and Born charges", "method": {"name": "HSE06 perturbation theory, with the ions held, on the structure from r²SCAN, in its magnetic order and averaged over that order's domains", "program": "dft", "known_error": "In our tests of HSE06 on 15 magnetic insulators, beside four in which it gave no value or didn't finish, the electronic permittivity was typically 6% from the measured one, and no crystal's mean error was much over 10%, except in two compounds of Eu, whose values were 20 and 51% too high, but no tested crystal had a moment on a 4d or 5d metal."}, "notes": ["The structure's stability wasn't tested in HSE06.", "The values leave out spin–orbit coupling.", "The remaining notes are on the crystal's structure and ground state.", "The magnetic orders were compared without spin–orbit coupling, which is strong on Ru, and can change which is lowest.", "r²SCAN can choose the wrong magnetic order, or give one to a crystal that really has none."], "caution": "Some of these results are doubtful; see the notes after them.", "values": {"electronic_permittivity": null, "refractive_index": null, "principal_refractive_indices": null, "birefringence": null, "reflectance_below_the_gap": null, "electronic_polarisability_Å3_per_formula_unit": null, "electronic_permittivity_tensor": null, "born_charges_e": null}, "structure": {"cell": {"a": 15.846, "b": 3.809, "c": 8.064, "beta": 102}, "sites": [["Bi", "4i", 0.1629, 0, 0.0712], ["Bi", "4i", 0.177, 0, 0.6068], ["Ru", "4i", 0.4977, 0, 0.2951], ["O", "4i", 0.0045, 0, 0.7016], ["O", "4i", 0.2312, 0, 0.3635], ["O", "4i", 0.2549, 0, 0.8826], ["O", "4i", 0.3887, 0, 0.1693], ["O", "4i", 0.4258, 0, 0.8363], ["O", "4i", 0.4222, 0, 0.4894]], "relaxed_in": "r²SCAN", "starting_structure": "a guess, made by putting other elements into another crystal's structure, and relaxing or resizing it with learned potentials"}, "ground_state": {"method": "r²SCAN", "program": "dft", "energy_above_hull_meV_per_atom": 0, "magnetic_order": "antiferromagnetic"}, "notes_on_the_results": {"notes": ["The numbers that follow are only as calculated, and are too unsure to count as results. The response to a field didn't converge with the k-points of our usual mesh, and a run on a finer one gave no result.", "Electronic permittivity ε∞, with the ions held: 12.91 along b, and from 7.39 to 7.84 in the plane of a and c, with a mean of 9.38. Well below the gap and above the vibrations, the mean gives a refractive index of 3.062, and the birefringence is 0.873.", "Born charges in e, as means over directions, with their range over an element's sites: Bi +4.91 to +5.50, Ru +8.41, O −4.24 to −2.44.", "Where the gap without exact exchange is narrow or closed, as it is here, HSE06's electronic permittivity can be far off.", "The remaining notes are on the crystal's structure and ground state.", "The ground state's band edges weren't searched for again with spin–orbit coupling, so its gap with that may be too wide.", "Without a U, the gap in r²SCAN of a compound with moments on an open d shell can be several times too narrow."]}, "run_times": {"this_property": ["HSE06 single point (36 atoms, 3×3×3 k-mesh, spin-polarised): 15 min on 16 vCPUs (AMD EPYC).", "HSE06 DFPT permittivity and Born charges with their ground state (36 atoms, 3×3×3 k-mesh, spin-polarised): 2.0 h on 32 vCPUs (AMD EPYC).", "PBEsol+U single point, 3 runs (36 atoms, spin-polarised): from 15 s (3×3×3 k-mesh) to 45 s (100 k-points) on 16 vCPUs, summing to 83 s.", "PBEsol+U search for the lowest filling of the orbitals (36 atoms, 8 k-points, spin-polarised, light settings): 18 s on 4 vCPUs (Intel Xeon).", "PBEsol+U single point with band energies, 4 runs (36 atoms, 100 k-points, spin-polarised): from 60 s (bands at 15 k-points) to 2.5 min (bands at 177 k-points) on 16 vCPUs (AMD EPYC), summing to 6.6 min.", "HSE06 DFPT permittivity and Born charges with their ground state, out of memory (36 atoms, 80 k-points, spin-polarised): 1.9 h on 32 vCPUs (AMD EPYC).", "Together these used 131 vCPU-hours."]}}